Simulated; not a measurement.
{"formula": "Ge4SeS3", "space_group": "Pm", "property": "band gap", "method": {"name": "HSE06, without phonons or spin–orbit coupling, but for the values that name the coupling", "program": "dft", "known_error": "In our tests on 150 semiconductors to which it gave 1 to 4 eV, HSE06 missed the measured gap by 0.3 eV on average, and was up to about 1 eV too narrow in ionic ones."}, "notes": ["HSE06's band edges were sought on its k-mesh, at points where the ground state's bands lie at or near their edges, and where its own levels pointed to a narrower gap. So a place that symmetry doesn't fix is usually taken from those bands, and is only rough.", "Coordinates of k are in the reciprocal axes of the conventional cell."], "caution": "The crystal's structure or ground state is in some doubt; see the notes after the results.", "values": {"band_gap_eV": 1.08, "gap_type": "indirect", "valence_top_at": "near k = (0.41, 0, 0.1)", "conduction_bottom_at": "near k = (0.46, 0, 0.05)", "least_direct_gap_eV": 1.13, "least_direct_gap_at": "near k = (0.43, 0, 0.07)", "band_gap_with_spin_orbit_eV": 1.06}, "structure": {"cell": {"a": 4.626, "b": 3.655, "c": 10.96, "beta": 90.07}, "sites": [["Ge", "1a", 0, 0, 0], ["Ge", "1a", 0.4955, 0, 0.3824], ["Ge", "1b", -0.0785, 0.5, 0.4843], ["Ge", "1b", 0.4126, 0.5, 0.8984], ["Se", "1a", 0.7201, 0, 0.8028], ["S", "1a", 0.2169, 0, 0.5641], ["S", "1b", 0.1998, 0.5, 0.3031], ["S", "1b", 0.6994, 0.5, 0.0768]], "relaxed_in": "r²SCAN+rVV10", "starting_structure": "a calculated one from the Open Quantum Materials Database"}, "ground_state": {"method": "r²SCAN+rVV10", "program": "dft", "energy_above_hull_meV_per_atom": 74, "band_gap_eV": 0.8, "magnetic_order": "none"}, "notes_on_the_results": {"notes": ["At their nearest, the two edges' k-points lie 0.07 Å⁻¹ apart.", "The gap with spin–orbit coupling is HSE06's, less the 0.02 eV that the coupling takes from the gap in r²SCAN on this structure.", "The remaining notes are on the crystal's structure and ground state.", "The crystal's relaxation moved far from the starting structure."]}, "run_times": {"this_property": ["HSE06 single point with band energies (8 atoms, 96 k-points, bands at 9 k-points): 44 s on 16 vCPUs (AMD EPYC).", "r²SCAN single point, 2 runs (8 atoms): 6 s (60 k-points) and 19 s (192 k-points) on 4 vCPUs.", "r²SCAN single point with band energies (8 atoms, 120 k-points, bands at 219 k-points): 14 s on 16 vCPUs (AMD EPYC).", "r²SCAN single point with band energies, 3 runs (8 atoms, 120 k-points): from 9 s (bands at 10 k-points) to 14 s (bands at 49 k-points) on 4 vCPUs (AMD EPYC), summing to 34 s.", "r²SCAN+SOC single point with band energies (8 atoms, 80 k-points, with a search for the band edges over many further k-points): 27 s on 16 vCPUs (AMD EPYC).", "Together these used 27 vCPU-minutes.", "Of these, the runs added for a study of the band edges with spin–orbit coupling (methods run: r²SCAN, r²SCAN+SOC) used 15 vCPU-minutes.", "A calculation may also rest on runs that weren't added for it."]}}